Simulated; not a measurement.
{"formula": "Bi2ZrS5", "space_group": "Cmcm", "property": "refractive index and optical absorption", "method": {"name": "r²SCAN+rVV10 by independent particles, moved to HSE06's gap, without excitons, local fields, phonons or spin–orbit coupling", "program": "dft", "known_error": "In our tests on 54 crystals with direct gaps over 1.2 eV, it missed the refractive index measured below the gap by 3% on average, while Abbe numbers were about a quarter too high, and absorption near the edge was often only half the measured."}, "notes": ["If p, d or f levels of Bi form a band edge, spin–orbit coupling mixes them, which can brighten a weak or forbidden transition, though not one that parity forbids, and can shrink the spread between polarisations.", "The onsets share the error of HSE06's gap. In our tests on 56 compounds of Tl, Pb or Bi, HSE06 without spin–orbit coupling missed the measured gap by 0.5 eV on average, and was usually too wide.", "Coordinates of k are in the reciprocal axes of the conventional cell.", "The remaining notes are on the crystal's structure and ground state.", "Without spin–orbit coupling, the gap in r²SCAN+rVV10 of a compound of Pb, Bi or Po can be far wider than the real one, as it is in PbTe and Bi₂Te₃.", "With spin–orbit coupling a gap in r²SCAN+rVV10 is usually too narrow, so it needn't be nearer the real one than the gap without."], "caution": "Some of these results are doubtful; see the notes after them.", "structure": {"cell": {"a": 5.304, "b": 13.257, "c": 12.836}, "sites": [["Bi", "8f", 0, 0.144, 0.0605], ["Zr", "4c", 0, 0.8027, 0.25], ["S", "4c", 0, 0.2697, 0.25], ["S", "8f", 0, 0.0532, 0.6235], ["S", "8f", 0, 0.3106, 0.5859]], "relaxed_in": "r²SCAN+rVV10", "starting_structure": "a calculated one from the Alexandria database"}, "values": {"refractive_index_at_long_wavelengths": 3.06, "electronic_permittivity": 9.39, "refractive_index_at_589_nm": 3.78, "refractive_index_at_589_nm_by_polarisation": {"along a": 3.87, "along b": 3.32, "along c": 4.09}, "birefringence_at_long_wavelengths": 0.258, "birefringence_at_589_nm": 0.768, "abbe_number": null, "onset_of_direct_absorption_at_1_per_μm_eV": 2.19, "onset_above_band_gap_eV": 0.39, "onset_of_direct_absorption_at_10_per_μm_eV": 2.39, "direct_absorption_at_589_nm_per_μm": 0.16, "efficiency_of_an_ideal_solar_cell_0.5_μm_thick_by_direct_absorption_percent": 15.4}, "ground_state": {"method": "r²SCAN+rVV10", "program": "dft", "energy_above_hull_meV_per_atom": 120, "magnetic_order": "none"}, "notes_on_the_results": {"notes": ["Every transition is moved up by 0.44 eV, which makes the least direct gap 2.03 eV, as in HSE06. The band gap in HSE06 is 1.80 eV, and without phonons nothing is absorbed between the two.", "The transition across r²SCAN+rVV10's least direct gap, at the zone-boundary point k = (0, 1, 0), is forbidden or nearly so: its Kane energy 2|p|²/m is under 0.01 eV. The first transition at that point whose mean Kane energy is 1 eV or more lies 0.46 eV higher.", "Some polarisation reaches 1 per μm at 2.18 eV, and at 2.38 eV all of them do, a spread of 0.20 eV. By axis, it is first reached at 2.19 eV along a, 2.38 eV along b and 2.18 eV along c.", "Up to 9 eV, the mean ε₂, smoothed by 0.1 eV, has a peak of 15 at 4.1 eV.", "Light of 589 nm lies above the direct gap, so the index there is the real part of a complex one, which we haven't tested and which can change fast with the wavelength. The mean index rises by 0.8346 from 656 to 486 nm, for an Abbe number of 3.3, which doesn't count, since the crystal absorbs at or near those wavelengths.", "Sunlight (AM1.5G) offers 19.7 mA/cm² above the band gap of 1.80 eV, of which a film 500 nm thick on a mirror, with no reflection at its front, absorbs 11.2 by direct transitions. With only the radiative loss of a perfect absorber with that gap, a film's efficiency would be 15.4%.", "Spin–orbit coupling, which is left out, narrows the least direct gap by 0.47 eV, and may move the onsets by as much. The absorption at 589 nm could then be much stronger. A solar cell's efficiency could be far from this one."]}, "run_times": {"this_property": ["HSE06 single point with band energies (16 atoms, 40 k-points, bands at 4 k-points): 23 s on 32 vCPUs (AMD EPYC).", "r²SCAN+rVV10 single point with independent-particle optics (16 atoms, 48 k-points, 24-point k-mesh for the optics, 163 bands, k·p interpolation between the k-points): 93 s on 4 vCPUs (AMD EPYC).", "r²SCAN+rVV10 single point with independent-particle optics (16 atoms, 48 k-points, 1 k-point for the optics, 40 empty bands): 37 s on 4 vCPUs (AMD EPYC).", "Together these used 21 vCPU-minutes."]}}